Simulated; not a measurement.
{"formula": "FeTi5(PO4)6", "space_group": "P1", "property": "orbital make-up of the electronic states", "method": {"name": "r²SCAN+U (U = 2.5 eV on Fe and 1.4 eV on Ti), with Löwdin's projections of the states", "program": "our DFT code", "known_error": "In our tests on eleven compounds of Cr to Ni, VASP's U, which acts on other orbitals than our DFT code's, gave the d states 1 to 9 points more of the valence edge, in one made the lowest empty state another band's, and moved the d states' centre up by up to 0.4 eV and the anion's p down by up to 0.6 in the five where those were compared, while another choice of orbitals often changes a share by 10 to 60% of itself."}, "notes": ["Our DFT code projects the states on free atoms' orbitals, made orthogonal by Löwdin's method, and our own script averages over energy, so counts and shares are approximate.", "A shell's centre is the mean energy of the middle 80% of its filled states, over all its element's atoms, and its marks are the means around their 10% and 90% points. Its count includes its share of the bonds, so a formally empty shell has one too.", "What a shell has below the lowest energy that is counted, as in the 2s bands of N, O and F, is left out, so its count can be short.", "Energies are from the valence-band top, and states are counted down to −12 eV. A shell may have gaps between its marks, so its centre is a mean and needn't be a level. Weight in a distant band can pull a mark far out, and the centre too.", "The U lowers the filled states of the shell that it acts on and raises the empty ones, so these figures depend on its size.", "The shares of the highest filled and the lowest empty state are means over any states that are degenerate with them. Those within 0.3 eV can differ, since a flatter band nearby can outweigh that state.", "The rest of the states lies in shells that aren't named, such as most elements' outer s, or in no orbital, as between the atoms. Most metals' empty p shells aren't projected on, so their neighbours' counts and shares take in part of that weight.", "The remaining notes are on the crystal's structure and ground state.", "In our tests on oxides, the gap in r²SCAN with a U missed measured ones by 0.5 eV on average, and was about as often too wide as too narrow.", "r²SCAN+U can choose the wrong magnetic order, or give one to a crystal that really has none.", "With a U, an order of the d orbitals can distort a crystal far more than it really does."], "caution": "The crystal's structure or ground state is in some doubt; see the notes after the results.", "values": {"filled_shells": {"Fe 3d": {"electrons_per_atom": 6.1, "centre_eV": -3.5, "lower_mark_eV": -6.7, "upper_mark_eV": -0.5}, "Ti 3d": {"electrons_per_atom": 2.0, "centre_eV": -4.12, "lower_mark_eV": -9.0, "upper_mark_eV": -0.1}, "P 3p": {"electrons_per_atom": 1.0, "centre_eV": -7.61, "lower_mark_eV": -8.8, "upper_mark_eV": -4.7}, "O 2p": {"electrons_per_atom": 5.0, "centre_eV": -5.37, "lower_mark_eV": -8.9, "upper_mark_eV": -2.9}}, "shares_within_0.3_eV_of_the_valence_band_top_percent": {"Ti 3d": 66, "Fe 3d": 22, "O 2p": 8, "P 3p": 1, "the rest": 3}, "shares_within_0.3_eV_of_the_conduction_band_bottom_percent": {"Ti 3d": 85, "O 2p": 9, "P 3p": 1, "Fe 3d": 1, "the rest": 3}, "shares_of_the_highest_filled_state_percent": {"Ti 3d": 68, "Fe 3d": 18, "O 2p": 9, "the rest": 5}, "shares_of_the_lowest_empty_state_percent": {"Ti 3d": 83, "O 2p": 12, "P 3p": 1, "Fe 3d": 1, "the rest": 4}}, "structure": {"cell": {"a": 8.395, "b": 8.453, "c": 8.456, "alpha": 61.64, "beta": 61.94, "gamma": 62.02}, "sites": [["Fe", "1a", 0, 0, 0], ["Ti", "1a", 0.142, 0.1471, 0.1423], ["Ti", "1a", 0.2863, 0.2923, 0.286], ["Ti", "1a", 0.4997, 0.5022, 0.4996], ["Ti", "1a", 0.6452, 0.6496, 0.644], ["Ti", "1a", 0.79, 0.7949, 0.7888], ["P", "1a", 0.0995, 0.6917, 0.3959], ["P", "1a", 0.1944, 0.6043, 0.8933], ["P", "1a", 0.3955, 0.1023, 0.6894], ["P", "1a", 0.5987, 0.8987, 0.191], ["P", "1a", 0.69, 0.4014, 0.1001], ["P", "1a", 0.895, 0.1972, 0.5988], ["O", "1a", 0.032, 0.6619, 0.8203], ["O", "1a", 0.049, 0.2025, 0.4003], ["O", "1a", 0.1039, 0.8852, 0.2426], ["O", "1a", 0.1298, 0.5394, 0.3291], ["O", "1a", 0.1744, 0.7504, 0.9582], ["O", "1a", 0.1951, 0.407, 0.049], ["O", "1a", 0.2444, 0.0998, 0.8847], ["O", "1a", 0.2554, 0.6276, 0.4796], ["O", "1a", 0.3287, 0.1349, 0.5354], ["O", "1a", 0.3921, 0.5738, 0.7357], ["O", "1a", 0.3993, 0.0534, 0.193], ["O", "1a", 0.4767, 0.2592, 0.6283], ["O", "1a", 0.539, 0.3309, 0.1306], ["O", "1a", 0.5529, 0.9057, 0.7124], ["O", "1a", 0.5681, 0.7408, 0.3872], ["O", "1a", 0.6258, 0.4817, 0.2567], ["O", "1a", 0.6557, 0.8284, 0.0285], ["O", "1a", 0.7149, 0.5572, 0.9032], ["O", "1a", 0.7375, 0.3943, 0.5686], ["O", "1a", 0.7456, 0.9657, 0.1699], ["O", "1a", 0.8225, 0.0357, 0.6529], ["O", "1a", 0.887, 0.2509, 0.1031], ["O", "1a", 0.9014, 0.7162, 0.5519], ["O", "1a", 0.9604, 0.173, 0.7473]], "relaxed_in": "r²SCAN+U (U = 2.5 eV on Fe and 1.4 eV on Ti)", "starting_structure": "a calculated one from the Alexandria database"}, "ground_state": {"method": "r²SCAN+U", "program": "our DFT code", "energy_above_hull_meV_per_atom": 54, "magnetic_order": "antiferromagnetic"}, "notes_on_the_results": {"notes": ["The remaining notes are on the crystal's structure and ground state.", "The crystal's structure is within 0.1 Å of space group R3.", "The crystal's relaxation began in space group R3 with 36 atoms in the primitive cell, and didn't keep that symmetry.", "The electrons with a U may settle in several states, and this is the lowest that a search found in this cell."]}, "run_times": {"this_property": ["Our DFT code, r²SCAN+U single point with density of states (72 atoms, 48 k-points, 256-point k-mesh for the density of states, spin-polarised): 54 min on 16 vCPUs (AMD EPYC)."]}}